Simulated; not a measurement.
{"material": "amorphous Hf₀.₆Nb₀.₄O₁.₆N₀.₄ on GaN", "family": "amorphous insulators on GaN and silicon carbide", "design": {"channel": "GaN", "host": "Hf", "guest": "Nb", "share": 0.4, "nitrogen": 0.2}, "what": "one periodic stack of amorphous Hf₀.₆Nb₀.₄O₁.₆N₀.₄ and GaN(0001), with two interfaces", "formula": "Ga120Hf21Nb14H18N136O62", "method": "Quenched from the melt with the learned potential PET-MAD, and partly relaxed in r²SCAN with the channel's inner planes held. The barriers use this stack's line-up, HSE06 edges for the channel, and dielectric-dependent PBE0 edges for the vibrating glass. The channel is two mirrored halves, whose backs are capped with hydrogen and face each other across a gap.", "check_against_measurements": {"summary": "Barriers for holes were compared with 18 photoemission values from three groups, mostly of simple oxides on GaN. A change of insulator within one group's values was 0.63 eV off, against 1.03 eV for predicting no change, but among the metal oxides alone it was hardly better than predicting no change. Barriers for electrons failed the same check (1.6 eV off, no better than no change), and oxynitrides, the interface's own dipole and the other properties are unchecked.", "properties": {"barrier for holes": {"bar": "missed, with an error in a change of 0.63 eV, where 0.5 was allowed and predicting no change gives 1.03", "least_change_taken_as_resolved": "0.65 eV"}}, "failed": {"barrier for electrons": "an error in a change of 1.63 eV, against a bar of 0.50 and 1.60 for predicting no change"}}, "known_limit": "Against 12 measured cases on GaN and SiC, ten of this method's conduction edges were within about 0.8 eV, as often high as low. MgO's was about 3 eV too low, and that of an oxide of Al and Ti 1.5 eV too high. So a change in the barrier for electrons between insulators was no better than predicting none.", "caveats": ["By our own rule, a cell is partly crystallised if its cations' strongest Bragg peak is over half a perfect crystal's. Glassy ones have 0.15 to 0.4 of it, and some lie between.", "The hybrid's gaps of these glasses can miss those of real films by about 2 eV either way. Silica's is 9.9 eV against a measured 8.9 (Afanas'ev and Stesmans, 2000), and MgO's barriers on GaN are 2.3 eV for holes and 0.1 for electrons, against a measured 1.2 and 2.8 (Supardan and colleagues, 2019)."], "against_photoemission": "This very pair wasn't compared. In the check's HfO₂ on GaN, the barrier for holes is 0.31 eV above the median of 2 series of measurements (whose values span 1.3 eV). Nitrogen moves the valence edge, and this design may miss by another amount.", "quench_ps": 13.8, "partly_crystallised": false, "strongest_bragg_peak_of_the_cations": 0.269, "barriers_ev": {"electrons": 0.601, "holes": 0.133}, "r2scan_gap_at_one_k_point_ev": 1.814, "largest_force_left_ev_angstrom": 0.075, "structure_from_learned_potential": {"lattice_angstrom": [[9.567, 5.524, 0.0], [-9.567, 5.524, 0.0], [0.0, 0.0, 46.896]], "sites_fractional": [["Ga", 0.0035, 0.5061, 0.6004], ["Ga", 0.1678, 0.8364, 0.5938], ["Ga", 0.9983, 0.0077, 0.5985], ["Ga", 0.1683, 0.335, 0.6], ["Ga", 0.3344, 0.6696, 0.5991], ["Ga", 0.3344, 0.1687, 0.5974], ["Ga", 0.4984, 0.4996, 0.6008], ["Ga", 0.6628, 0.8342, 0.5997], ["Ga", 0.5008, 0.0031, 0.5981], ["Ga", 0.6686, 0.3374, 0.5986], ["Ga", 0.8285, 0.6656, 0.5978], ["Ga", 0.833, 0.171, 0.5988], ["N", 0.1676, 0.6677, 0.5839], ["N", 0.3355, 0.0046, 0.584], ["N", 0.1674, 0.1697, 0.5848], ["N", 0.3335, 0.5003, 0.5859], ["N", 0.4992, 0.8352, 0.5845], ["N", 0.5017, 0.3368, 0.5853], ["N", 0.6619, 0.6671, 0.5855], ["N", 0.8291, 0.0014, 0.5852], ["N", 0.6682, 0.1719, 0.5847], ["N", 0.8363, 0.5033, 0.5848], ["N", 0.9964, 0.8368, 0.585], ["N", 0.003, 0.3375, 0.586], ["Ga", 0.1667, 0.6654, 0.5426], ["Ga", 0.3348, 0.0014, 0.5423], ["Ga", 0.1666, 0.1674, 0.5429], ["Ga", 0.3335, 0.4998, 0.5437], ["Ga", 0.5, 0.8333, 0.5431], ["Ga", 0.5009, 0.3346, 0.5432], ["Ga", 0.6653, 0.6666, 0.5434], ["Ga", 0.8321, 0.9998, 0.5433], ["Ga", 0.6672, 0.1676, 0.5431], ["Ga", 0.8342, 0.5002, 0.5431], ["Ga", 0.9985, 0.8338, 0.5427], ["Ga", 0.0008, 0.3341, 0.5437], ["N", 0.0, 0.5, 0.5293], ["N", 0.1667, 0.8333, 0.5293], ["N", 0.0, 0.0, 0.5293], ["N", 0.1667, 0.3333, 0.5293], ["N", 0.3333, 0.6667, 0.5293], ["N", 0.3333, 0.1667, 0.5293], ["N", 0.5, 0.5, 0.5293], ["N", 0.6667, 0.8333, 0.5293], ["N", 0.5, 0.0, 0.5293], ["N", 0.6667, 0.3333, 0.5293], ["N", 0.8333, 0.6667, 0.5293], ["N", 0.8333, 0.1667, 0.5293], ["Ga", 0.0, 0.5, 0.4875], ["Ga", 0.1667, 0.8333, 0.4875], ["Ga", 0.0, 0.0, 0.4875], ["Ga", 0.1667, 0.3333, 0.4875], ["Ga", 0.3333, 0.6667, 0.4875], ["Ga", 0.3333, 0.1667, 0.4875], ["Ga", 0.5, 0.5, 0.4875], ["Ga", 0.6667, 0.8333, 0.4875], ["Ga", 0.5, 0.0, 0.4875], ["Ga", 0.6667, 0.3333, 0.4875], ["Ga", 0.8333, 0.6667, 0.4875], ["Ga", 0.8333, 0.1667, 0.4875], ["N", 0.1667, 0.6667, 0.4739], ["N", 0.3333, 1.0, 0.4739], ["N", 0.1667, 0.1667, 0.4739], ["N", 0.3333, 0.5, 0.4739], ["N", 0.5, 0.8333, 0.4739], ["N", 0.5, 0.3333, 0.4739], ["N", 0.6667, 0.6667, 0.4739], ["N", 0.8333, 1.0, 0.4739], ["N", 0.6667, 0.1667, 0.4739], ["N", 0.8333, 0.5, 0.4739], ["N", 0.0, 0.8333, 0.4739], ["N", 1.0, 0.3333, 0.4739], ["Ga", 0.1667, 0.6667, 0.4321], ["Ga", 0.3333, 1.0, 0.4321], ["Ga", 0.1667, 0.1667, 0.4321], ["Ga", 0.3333, 0.5, 0.4321], ["Ga", 0.5, 0.8333, 0.4321], ["Ga", 0.5, 0.3333, 0.4321], ["Ga", 0.6667, 0.6667, 0.4321], ["Ga", 0.8333, 1.0, 0.4321], ["Ga", 0.6667, 0.1667, 0.4321], ["Ga", 0.8333, 0.5, 0.4321], ["Ga", 0.0, 0.8333, 0.4321], ["Ga", 1.0, 0.3333, 0.4321], ["N", 0.0, 0.5, 0.4185], ["N", 0.1667, 0.8333, 0.4185], ["N", 0.0, 0.0, 0.4185], ["N", 0.1667, 0.3333, 0.4185], ["N", 0.3333, 0.6667, 0.4185], ["N", 0.3333, 0.1667, 0.4185], ["N", 0.5, 0.5, 0.4185], ["N", 0.6667, 0.8333, 0.4185], ["N", 0.5, 0.0, 0.4185], ["N", 0.6667, 0.3333, 0.4185], ["N", 0.8333, 0.6667, 0.4185], ["N", 0.8333, 0.1667, 0.4185], ["Ga", 0.0, 0.5, 0.3768], ["Ga", 0.1667, 0.8333, 0.3768], ["Ga", 0.0, 0.0, 0.3768], ["Ga", 0.1667, 0.3333, 0.3768], ["Ga", 0.3333, 0.6667, 0.3768], ["Ga", 0.3333, 0.1667, 0.3768], ["Ga", 0.5, 0.5, 0.3768], ["Ga", 0.6667, 0.8333, 0.3768], ["Ga", 0.5, 0.0, 0.3768], ["Ga", 0.6667, 0.3333, 0.3768], ["Ga", 0.8333, 0.6667, 0.3768], ["Ga", 0.8333, 0.1667, 0.3768], ["N", 0.1667, 0.6667, 0.3631], ["N", 0.3333, 1.0, 0.3631], ["N", 0.1667, 0.1667, 0.3631], ["N", 0.3333, 0.5, 0.3631], ["N", 0.5, 0.8333, 0.3631], ["N", 0.5, 0.3333, 0.3631], ["N", 0.6667, 0.6667, 0.3631], ["N", 0.8333, 1.0, 0.3631], ["N", 0.6667, 0.1667, 0.3631], ["N", 0.8333, 0.5, 0.3631], ["N", 0.0, 0.8333, 0.3631], ["N", 1.0, 0.3333, 0.3631], ["H", 0.3333, 1.0, 0.3414], ["H", 0.1667, 0.1667, 0.3414], ["H", 0.3333, 0.5, 0.3414], ["H", 0.5, 0.8333, 0.3414], ["H", 0.6667, 0.6667, 0.3414], ["H", 0.6667, 0.1667, 0.3414], ["H", 0.8333, 0.5, 0.3414], ["H", 0.0, 0.8333, 0.3414], ["H", 1.0, 0.3333, 0.3414], ["Ga", 0.9973, 0.4974, 0.0015], ["Ga", 0.169, 0.8345, 0.0067], ["Ga", 0.0025, 0.0031, 0.0019], ["Ga", 0.1663, 0.3344, 0.0005], ["Ga", 0.3374, 0.6671, 0.9996], ["Ga", 0.339, 0.1732, 0.9971], ["Ga", 0.501, 0.5012, 0.9986], ["Ga", 0.6727, 0.8346, 0.0003], ["Ga", 0.5044, 0.9989, 0.9991], ["Ga", 0.6682, 0.3367, 0.9982], ["Ga", 0.835, 0.6654, 0.9996], ["Ga", 0.8311, 0.1663, 0.0009], ["N", 0.1681, 0.6662, 0.0134], ["N", 0.3367, 0.0029, 0.0123], ["N", 0.1721, 0.169, 0.0135], ["N", 0.3338, 0.4988, 0.0135], ["N", 0.5032, 0.8319, 0.0139], ["N", 0.503, 0.3367, 0.0132], ["N", 0.6688, 0.6656, 0.0132], ["N", 0.8357, 0.0018, 0.0149], ["N", 0.6661, 0.1699, 0.0132], ["N", 0.8328, 0.501, 0.0144], ["N", 0.001, 0.8341, 0.0136], ["N", 0.9991, 0.3328, 0.0144], ["Ga", 0.1671, 0.6649, 0.056], ["Ga", 0.3362, 0.0031, 0.0553], ["Ga", 0.1686, 0.1678, 0.0551], ["Ga", 0.334, 0.4996, 0.0551], ["Ga", 0.5007, 0.8331, 0.0552], ["Ga", 0.5009, 0.3343, 0.0546], ["Ga", 0.6663, 0.666, 0.0549], ["Ga", 0.833, 0.0001, 0.0559], ["Ga", 0.6668, 0.168, 0.0549], ["Ga", 0.8321, 0.4995, 0.0554], ["Ga", 0.9982, 0.833, 0.0562], ["Ga", 0.9999, 0.3327, 0.0557], ["N", 0.0, 0.5, 0.069], ["N", 0.1667, 0.8333, 0.069], ["N", 0.0, 0.0, 0.069], ["N", 0.1667, 0.3333, 0.069], ["N", 0.3333, 0.6667, 0.069], ["N", 0.3333, 0.1667, 0.069], ["N", 0.5, 0.5, 0.069], ["N", 0.6667, 0.8333, 0.069], ["N", 0.5, 0.0, 0.069], ["N", 0.6667, 0.3333, 0.069], ["N", 0.8333, 0.6667, 0.069], ["N", 0.8333, 0.1667, 0.069], ["Ga", 0.0, 0.5, 0.1108], ["Ga", 0.1667, 0.8333, 0.1108], ["Ga", 0.0, 0.0, 0.1108], ["Ga", 0.1667, 0.3333, 0.1108], ["Ga", 0.3333, 0.6667, 0.1108], ["Ga", 0.3333, 0.1667, 0.1108], ["Ga", 0.5, 0.5, 0.1108], ["Ga", 0.6667, 0.8333, 0.1108], ["Ga", 0.5, 0.0, 0.1108], ["Ga", 0.6667, 0.3333, 0.1108], ["Ga", 0.8333, 0.6667, 0.1108], ["Ga", 0.8333, 0.1667, 0.1108], ["N", 0.1667, 0.6667, 0.1244], ["N", 0.3333, 1.0, 0.1244], ["N", 0.1667, 0.1667, 0.1244], ["N", 0.3333, 0.5, 0.1244], ["N", 0.5, 0.8333, 0.1244], ["N", 0.5, 0.3333, 0.1244], ["N", 0.6667, 0.6667, 0.1244], ["N", 0.8333, 1.0, 0.1244], ["N", 0.6667, 0.1667, 0.1244], ["N", 0.8333, 0.5, 0.1244], ["N", 0.0, 0.8333, 0.1244], ["N", 1.0, 0.3333, 0.1244], ["Ga", 0.1667, 0.6667, 0.1661], ["Ga", 0.3333, 1.0, 0.1661], ["Ga", 0.1667, 0.1667, 0.1661], ["Ga", 0.3333, 0.5, 0.1661], ["Ga", 0.5, 0.8333, 0.1661], ["Ga", 0.5, 0.3333, 0.1661], ["Ga", 0.6667, 0.6667, 0.1661], ["Ga", 0.8333, 1.0, 0.1661], ["Ga", 0.6667, 0.1667, 0.1661], ["Ga", 0.8333, 0.5, 0.1661], ["Ga", 0.0, 0.8333, 0.1661], ["Ga", 1.0, 0.3333, 0.1661], ["N", 0.0, 0.5, 0.1798], ["N", 0.1667, 0.8333, 0.1798], ["N", 0.0, 0.0, 0.1798], ["N", 0.1667, 0.3333, 0.1798], ["N", 0.3333, 0.6667, 0.1798], ["N", 0.3333, 0.1667, 0.1798], ["N", 0.5, 0.5, 0.1798], ["N", 0.6667, 0.8333, 0.1798], ["N", 0.5, 0.0, 0.1798], ["N", 0.6667, 0.3333, 0.1798], ["N", 0.8333, 0.6667, 0.1798], ["N", 0.8333, 0.1667, 0.1798], ["Ga", 0.0, 0.5, 0.2215], ["Ga", 0.1667, 0.8333, 0.2215], ["Ga", 0.0, 0.0, 0.2215], ["Ga", 0.1667, 0.3333, 0.2215], ["Ga", 0.3333, 0.6667, 0.2215], ["Ga", 0.3333, 0.1667, 0.2215], ["Ga", 0.5, 0.5, 0.2215], ["Ga", 0.6667, 0.8333, 0.2215], ["Ga", 0.5, 0.0, 0.2215], ["Ga", 0.6667, 0.3333, 0.2215], ["Ga", 0.8333, 0.6667, 0.2215], ["Ga", 0.8333, 0.1667, 0.2215], ["N", 0.1667, 0.6667, 0.2352], ["N", 0.3333, 1.0, 0.2352], ["N", 0.1667, 0.1667, 0.2352], ["N", 0.3333, 0.5, 0.2352], ["N", 0.5, 0.8333, 0.2352], ["N", 0.5, 0.3333, 0.2352], ["N", 0.6667, 0.6667, 0.2352], ["N", 0.8333, 1.0, 0.2352], ["N", 0.6667, 0.1667, 0.2352], ["N", 0.8333, 0.5, 0.2352], ["N", 0.0, 0.8333, 0.2352], ["N", 1.0, 0.3333, 0.2352], ["H", 0.3333, 1.0, 0.2569], ["H", 0.1667, 0.1667, 0.2569], ["H", 0.3333, 0.5, 0.2569], ["H", 0.5, 0.8333, 0.2569], ["H", 0.6667, 0.6667, 0.2569], ["H", 0.6667, 0.1667, 0.2569], ["H", 0.8333, 0.5, 0.2569], ["H", 0.0, 0.8333, 0.2569], ["H", 1.0, 0.3333, 0.2569], ["O", 0.561, 0.5611, 0.7525], ["O", 0.286, 0.358, 0.789], ["N", 0.4945, 0.4899, 0.6435], ["Nb", 0.8594, 0.5147, 0.9353], ["O", 0.4727, 0.202, 0.7493], ["O", 0.7558, 0.3097, 0.7346], ["O", 0.3743, 0.2022, 0.9593], ["Hf", 0.9978, 0.8431, 0.6516], ["N", 0.0853, 0.8379, 0.6886], ["O", 0.7025, 0.5382, 0.9179], ["N", 0.0282, 0.1884, 0.8092], ["O", 0.7935, 0.4814, 0.687], ["Nb", 0.1821, 0.9915, 0.7117], ["O", 0.8618, 0.3714, 0.9043], ["O", 0.677, 0.3672, 0.9589], ["O", 0.3404, 0.1887, 0.6373], ["O", 0.5168, 0.0149, 0.6366], ["N", 0.3313, 0.6718, 0.6394], ["O", 0.1759, 0.3097, 0.6413], ["Nb", 0.6124, 0.3591, 0.819], ["O", 0.827, 0.1421, 0.9617], ["Nb", 0.5468, 0.2152, 0.7105], ["Hf", 0.8775, 0.4855, 0.7588], ["O", 0.1599, 0.8364, 0.6338], ["N", 0.4301, 0.2182, 0.8108], ["Nb", 0.3722, 0.0637, 0.7775], ["Hf", 0.8133, 0.1626, 0.7213], ["O", 0.2286, 0.5166, 0.903], ["O", 0.7247, 0.8616, 0.748], ["Hf", 0.9181, 0.0138, 0.8783], ["Hf", 0.4042, 0.5638, 0.772], ["O", 0.1816, 0.0162, 0.7951], ["Nb", 0.2164, 0.3302, 0.8792], ["O", 0.566, 0.7419, 0.918], ["Hf", 0.6369, 0.9533, 0.9341], ["O", 0.9484, 0.1902, 0.7505], ["Nb", 0.1604, 0.4732, 0.7103], ["O", 0.5021, 0.8329, 0.6887], ["Hf", 0.3952, 0.8648, 0.7218], ["O", 0.6807, 0.1797, 0.6868], ["O", 0.5593, 0.2589, 0.9007], ["O", 0.249, 0.4367, 0.7419], ["Hf", 0.4745, 0.6592, 0.6638], ["O", 0.8563, 0.6734, 0.9599], ["Nb", 0.7184, 0.7359, 0.8204], ["O", 0.5588, 0.7295, 0.7986], ["Hf", 0.5068, 0.3413, 0.9324], ["O", 0.9618, 0.4896, 0.9633], ["O", 0.3324, 0.6491, 0.9614], ["Nb", 0.9678, 0.1479, 0.6628], ["O", 0.129, 0.3179, 0.9615], ["O", 0.0158, 0.6328, 0.9135], ["O", 0.8907, 0.8533, 0.9035], ["Hf", 0.6049, 0.9074, 0.7724], ["O", 0.8694, 0.6572, 0.7444], ["O", 0.3323, 0.3623, 0.8488], ["O", 0.118, 0.1312, 0.8589], ["Nb", 0.8739, 0.1958, 0.8214], ["Hf", 0.0588, 0.5137, 0.8867], ["Hf", 0.0909, 0.3391, 0.7744], ["O", 0.6368, 0.8287, 0.6402], ["O", 0.0135, 0.0205, 0.9625], ["Hf", 0.2276, 0.2039, 0.8187], ["N", 0.9934, 0.014, 0.6396], ["O", 0.6514, 0.6481, 0.6902], ["O", 0.5908, 0.0246, 0.9], ["O", 0.7131, 0.4095, 0.7862], ["Hf", 0.7191, 0.6986, 0.7312], ["N", 0.9454, 0.3809, 0.7996], ["Nb", 0.3261, 0.3062, 0.6623], ["O", 0.6916, 0.3681, 0.6385], ["Hf", 0.6432, 0.9979, 0.662], ["N", 0.0358, 0.6652, 0.7871], ["O", 0.4202, 0.743, 0.7524], ["N", 0.0141, 0.5228, 0.6416], ["O", 0.834, 0.1382, 0.861], ["O", 0.0364, 0.9579, 0.7375], ["Hf", 0.8513, 0.3653, 0.6627], ["O", 0.7318, 0.0506, 0.801], ["O", 0.8322, 0.0452, 0.9151], ["O", 0.3174, 0.486, 0.687], ["Hf", 0.3909, 0.5721, 0.9313], ["O", 0.5001, 0.5094, 0.9585], ["Hf", 0.6903, 0.2105, 0.8838], ["O", 0.2078, 0.1656, 0.6909], ["O", 0.2185, 0.6667, 0.7004], ["O", 0.0848, 0.1877, 0.9072], ["N", 0.2519, 0.9192, 0.7473], ["O", 0.2357, 0.5578, 0.7961], ["Nb", 0.0844, 0.5688, 0.8117], ["O", 0.5976, 0.0155, 0.7363], ["O", 0.0475, 0.4759, 0.7441], ["N", 0.3958, 0.0406, 0.702], ["Nb", 0.9925, 0.1531, 0.9435], ["O", 0.3688, 0.3909, 0.9094], ["N", 0.817, 0.6682, 0.6394], ["Nb", 0.6821, 0.5241, 0.6623], ["O", 0.4613, 0.9728, 0.7892], ["O", 0.5238, 0.9806, 0.9618], ["Hf", 0.0346, 0.8427, 0.7714], ["O", 0.0837, 0.3708, 0.8624], ["O", 0.7855, 0.8633, 0.8509], ["Hf", 0.1804, 0.6923, 0.6572], ["O", 0.7121, 0.8422, 0.9619], ["N", 0.8364, 0.1759, 0.6402], ["O", 0.6461, 0.5396, 0.8314], ["N", 0.9941, 0.3276, 0.6919], ["O", 0.5016, 0.3323, 0.6891], ["N", 0.8645, 0.7975, 0.7976], ["Hf", 0.7512, 0.7332, 0.9303], ["O", 0.0774, 0.6147, 0.8509], ["O", 0.6958, 0.2784, 0.8428], ["N", 0.8313, 0.0371, 0.6893]]}, "structure_after_r2scan": {"lattice_angstrom": [[9.567, 5.524, 0.0], [-9.567, 5.524, 0.0], [0.0, 0.0, 46.896]], "sites_fractional": [["Ga", 0.0002, 0.5019, 0.5998], ["Ga", 0.166, 0.8338, 0.5937], ["Ga", 0.9977, 0.0055, 0.5981], ["Ga", 0.1686, 0.3324, 0.6002], ["Ga", 0.3325, 0.6671, 0.5989], ["Ga", 0.3341, 0.1676, 0.5978], ["Ga", 0.4994, 0.4978, 0.6021], ["Ga", 0.6611, 0.8307, 0.5996], ["Ga", 0.5002, 0.0011, 0.5977], ["Ga", 0.6677, 0.3348, 0.5995], ["Ga", 0.8264, 0.6611, 0.5984], ["Ga", 0.8324, 0.1676, 0.5992], ["N", 0.166, 0.6653, 0.5837], ["N", 0.3342, 0.0027, 0.5841], ["N", 0.1674, 0.1677, 0.5845], ["N", 0.3342, 0.4984, 0.5862], ["N", 0.4982, 0.8328, 0.5843], ["N", 0.5017, 0.3355, 0.5855], ["N", 0.6614, 0.6646, 0.5857], ["N", 0.8276, 0.9985, 0.5851], ["N", 0.6682, 0.1701, 0.5847], ["N", 0.8339, 0.5002, 0.5845], ["N", 0.9942, 0.8335, 0.5848], ["N", 0.0028, 0.3342, 0.586], ["Ga", 0.1666, 0.665, 0.5426], ["Ga", 0.3347, 0.0014, 0.5425], ["Ga", 0.1669, 0.1673, 0.5431], ["Ga", 0.3338, 0.4994, 0.544], ["Ga", 0.4998, 0.833, 0.5431], ["Ga", 0.5011, 0.3348, 0.5437], ["Ga", 0.6651, 0.6661, 0.5437], ["Ga", 0.8318, 0.9996, 0.5434], ["Ga", 0.6675, 0.1678, 0.5433], ["Ga", 0.8337, 0.4999, 0.5432], ["Ga", 0.9978, 0.8332, 0.5429], ["Ga", 0.0008, 0.3336, 0.5439], ["N", 0.0, 0.5, 0.5293], ["N", 0.1667, 0.8333, 0.5293], ["N", 0.0, 0.0, 0.5293], ["N", 0.1667, 0.3333, 0.5293], ["N", 0.3333, 0.6667, 0.5293], ["N", 0.3333, 0.1667, 0.5293], ["N", 0.5, 0.5, 0.5293], ["N", 0.6667, 0.8333, 0.5293], ["N", 0.5, 0.0, 0.5293], ["N", 0.6667, 0.3333, 0.5293], ["N", 0.8333, 0.6667, 0.5293], ["N", 0.8333, 0.1667, 0.5293], ["Ga", 0.0, 0.5, 0.4875], ["Ga", 0.1667, 0.8333, 0.4875], ["Ga", 0.0, 0.0, 0.4875], ["Ga", 0.1667, 0.3333, 0.4875], ["Ga", 0.3333, 0.6667, 0.4875], ["Ga", 0.3333, 0.1667, 0.4875], ["Ga", 0.5, 0.5, 0.4875], ["Ga", 0.6667, 0.8333, 0.4875], ["Ga", 0.5, 0.0, 0.4875], ["Ga", 0.6667, 0.3333, 0.4875], ["Ga", 0.8333, 0.6667, 0.4875], ["Ga", 0.8333, 0.1667, 0.4875], ["N", 0.1667, 0.6667, 0.4739], ["N", 0.3333, 1.0, 0.4739], ["N", 0.1667, 0.1667, 0.4739], ["N", 0.3333, 0.5, 0.4739], ["N", 0.5, 0.8333, 0.4739], ["N", 0.5, 0.3333, 0.4739], ["N", 0.6667, 0.6667, 0.4739], ["N", 0.8333, 1.0, 0.4739], ["N", 0.6667, 0.1667, 0.4739], ["N", 0.8333, 0.5, 0.4739], ["N", 0.0, 0.8333, 0.4739], ["N", 1.0, 0.3333, 0.4739], ["Ga", 0.1667, 0.6667, 0.4321], ["Ga", 0.3333, 1.0, 0.4321], ["Ga", 0.1667, 0.1667, 0.4321], ["Ga", 0.3333, 0.5, 0.4321], ["Ga", 0.5, 0.8333, 0.4321], ["Ga", 0.5, 0.3333, 0.4321], ["Ga", 0.6667, 0.6667, 0.4321], ["Ga", 0.8333, 1.0, 0.4321], ["Ga", 0.6667, 0.1667, 0.4321], ["Ga", 0.8333, 0.5, 0.4321], ["Ga", 0.0, 0.8333, 0.4321], ["Ga", 1.0, 0.3333, 0.4321], ["N", 0.0, 0.5, 0.4185], ["N", 0.1667, 0.8333, 0.4185], ["N", 0.0, 0.0, 0.4185], ["N", 0.1667, 0.3333, 0.4185], ["N", 0.3333, 0.6667, 0.4185], ["N", 0.3333, 0.1667, 0.4185], ["N", 0.5, 0.5, 0.4185], ["N", 0.6667, 0.8333, 0.4185], ["N", 0.5, 0.0, 0.4185], ["N", 0.6667, 0.3333, 0.4185], ["N", 0.8333, 0.6667, 0.4185], ["N", 0.8333, 0.1667, 0.4185], ["Ga", 0.0, 0.5, 0.3768], ["Ga", 0.1667, 0.8333, 0.3768], ["Ga", 0.0, 0.0, 0.3768], ["Ga", 0.1667, 0.3333, 0.3768], ["Ga", 0.3333, 0.6667, 0.3768], ["Ga", 0.3333, 0.1667, 0.3768], ["Ga", 0.5, 0.5, 0.3768], ["Ga", 0.6667, 0.8333, 0.3768], ["Ga", 0.5, 0.0, 0.3768], ["Ga", 0.6667, 0.3333, 0.3768], ["Ga", 0.8333, 0.6667, 0.3768], ["Ga", 0.8333, 0.1667, 0.3768], ["N", 0.1667, 0.6667, 0.3631], ["N", 0.3333, 1.0, 0.3631], ["N", 0.1667, 0.1667, 0.3631], ["N", 0.3333, 0.5, 0.3631], ["N", 0.5, 0.8333, 0.3631], ["N", 0.5, 0.3333, 0.3631], ["N", 0.6667, 0.6667, 0.3631], ["N", 0.8333, 1.0, 0.3631], ["N", 0.6667, 0.1667, 0.3631], ["N", 0.8333, 0.5, 0.3631], ["N", 0.0, 0.8333, 0.3631], ["N", 1.0, 0.3333, 0.3631], ["H", 0.3333, 1.0, 0.3414], ["H", 0.1667, 0.1667, 0.3414], ["H", 0.3333, 0.5, 0.3414], ["H", 0.5, 0.8333, 0.3414], ["H", 0.6667, 0.6667, 0.3414], ["H", 0.6667, 0.1667, 0.3414], ["H", 0.8333, 0.5, 0.3414], ["H", 0.0, 0.8333, 0.3414], ["H", 1.0, 0.3333, 0.3414], ["Ga", 0.9961, 0.4965, 0.0007], ["Ga", 0.1686, 0.8339, 0.0061], ["Ga", 0.0002, 0.0025, 0.0014], ["Ga", 0.1671, 0.3343, 0.9986], ["Ga", 0.335, 0.666, 0.9995], ["Ga", 0.3369, 0.17, 0.9973], ["Ga", 0.5005, 0.4989, 0.9983], ["Ga", 0.6693, 0.8328, 0.9993], ["Ga", 0.5054, 0.9976, 0.9975], ["Ga", 0.6662, 0.3333, 0.9978], ["Ga", 0.8326, 0.6627, 0.9989], ["Ga", 0.8333, 0.1686, 0.0024], ["N", 0.1659, 0.6652, 0.0134], ["N", 0.3376, 0.0012, 0.012], ["N", 0.1701, 0.1681, 0.013], ["N", 0.334, 0.4979, 0.0131], ["N", 0.5016, 0.8312, 0.0134], ["N", 0.5017, 0.3345, 0.013], ["N", 0.6679, 0.665, 0.0128], ["N", 0.8328, 0.9997, 0.0145], ["N", 0.6648, 0.1675, 0.0132], ["N", 0.8311, 0.4989, 0.014], ["N", 0.9995, 0.8329, 0.0128], ["N", 0.0036, 0.3356, 0.0144], ["Ga", 0.1668, 0.6647, 0.0558], ["Ga", 0.3365, 0.0028, 0.055], ["Ga", 0.1683, 0.1681, 0.0547], ["Ga", 0.3337, 0.4991, 0.0547], ["Ga", 0.5006, 0.8333, 0.0548], ["Ga", 0.5009, 0.3342, 0.0544], ["Ga", 0.6661, 0.6659, 0.0546], ["Ga", 0.8324, 0.9995, 0.0557], ["Ga", 0.6659, 0.1674, 0.0549], ["Ga", 0.8319, 0.4992, 0.0551], ["Ga", 0.998, 0.8328, 0.0558], ["Ga", 0.0013, 0.3338, 0.0556], ["N", 0.0, 0.5, 0.069], ["N", 0.1667, 0.8333, 0.069], ["N", 0.0, 0.0, 0.069], ["N", 0.1667, 0.3333, 0.069], ["N", 0.3333, 0.6667, 0.069], ["N", 0.3333, 0.1667, 0.069], ["N", 0.5, 0.5, 0.069], ["N", 0.6667, 0.8333, 0.069], ["N", 0.5, 0.0, 0.069], ["N", 0.6667, 0.3333, 0.069], ["N", 0.8333, 0.6667, 0.069], ["N", 0.8333, 0.1667, 0.069], ["Ga", 0.0, 0.5, 0.1108], ["Ga", 0.1667, 0.8333, 0.1108], ["Ga", 0.0, 0.0, 0.1108], ["Ga", 0.1667, 0.3333, 0.1108], ["Ga", 0.3333, 0.6667, 0.1108], ["Ga", 0.3333, 0.1667, 0.1108], ["Ga", 0.5, 0.5, 0.1108], ["Ga", 0.6667, 0.8333, 0.1108], ["Ga", 0.5, 0.0, 0.1108], ["Ga", 0.6667, 0.3333, 0.1108], ["Ga", 0.8333, 0.6667, 0.1108], ["Ga", 0.8333, 0.1667, 0.1108], ["N", 0.1667, 0.6667, 0.1244], ["N", 0.3333, 1.0, 0.1244], ["N", 0.1667, 0.1667, 0.1244], ["N", 0.3333, 0.5, 0.1244], ["N", 0.5, 0.8333, 0.1244], ["N", 0.5, 0.3333, 0.1244], ["N", 0.6667, 0.6667, 0.1244], ["N", 0.8333, 1.0, 0.1244], ["N", 0.6667, 0.1667, 0.1244], ["N", 0.8333, 0.5, 0.1244], ["N", 0.0, 0.8333, 0.1244], ["N", 1.0, 0.3333, 0.1244], ["Ga", 0.1667, 0.6667, 0.1661], ["Ga", 0.3333, 1.0, 0.1661], ["Ga", 0.1667, 0.1667, 0.1661], ["Ga", 0.3333, 0.5, 0.1661], ["Ga", 0.5, 0.8333, 0.1661], ["Ga", 0.5, 0.3333, 0.1661], ["Ga", 0.6667, 0.6667, 0.1661], ["Ga", 0.8333, 1.0, 0.1661], ["Ga", 0.6667, 0.1667, 0.1661], ["Ga", 0.8333, 0.5, 0.1661], ["Ga", 0.0, 0.8333, 0.1661], ["Ga", 1.0, 0.3333, 0.1661], ["N", 0.0, 0.5, 0.1798], ["N", 0.1667, 0.8333, 0.1798], ["N", 0.0, 0.0, 0.1798], ["N", 0.1667, 0.3333, 0.1798], ["N", 0.3333, 0.6667, 0.1798], ["N", 0.3333, 0.1667, 0.1798], ["N", 0.5, 0.5, 0.1798], ["N", 0.6667, 0.8333, 0.1798], ["N", 0.5, 0.0, 0.1798], ["N", 0.6667, 0.3333, 0.1798], ["N", 0.8333, 0.6667, 0.1798], ["N", 0.8333, 0.1667, 0.1798], ["Ga", 0.0, 0.5, 0.2215], ["Ga", 0.1667, 0.8333, 0.2215], ["Ga", 0.0, 0.0, 0.2215], ["Ga", 0.1667, 0.3333, 0.2215], ["Ga", 0.3333, 0.6667, 0.2215], ["Ga", 0.3333, 0.1667, 0.2215], ["Ga", 0.5, 0.5, 0.2215], ["Ga", 0.6667, 0.8333, 0.2215], ["Ga", 0.5, 0.0, 0.2215], ["Ga", 0.6667, 0.3333, 0.2215], ["Ga", 0.8333, 0.6667, 0.2215], ["Ga", 0.8333, 0.1667, 0.2215], ["N", 0.1667, 0.6667, 0.2352], ["N", 0.3333, 1.0, 0.2352], ["N", 0.1667, 0.1667, 0.2352], ["N", 0.3333, 0.5, 0.2352], ["N", 0.5, 0.8333, 0.2352], ["N", 0.5, 0.3333, 0.2352], ["N", 0.6667, 0.6667, 0.2352], ["N", 0.8333, 1.0, 0.2352], ["N", 0.6667, 0.1667, 0.2352], ["N", 0.8333, 0.5, 0.2352], ["N", 0.0, 0.8333, 0.2352], ["N", 1.0, 0.3333, 0.2352], ["H", 0.3333, 1.0, 0.2569], ["H", 0.1667, 0.1667, 0.2569], ["H", 0.3333, 0.5, 0.2569], ["H", 0.5, 0.8333, 0.2569], ["H", 0.6667, 0.6667, 0.2569], ["H", 0.6667, 0.1667, 0.2569], ["H", 0.8333, 0.5, 0.2569], ["H", 0.0, 0.8333, 0.2569], ["H", 1.0, 0.3333, 0.2569], ["O", 0.5707, 0.5889, 0.7527], ["O", 0.2744, 0.3427, 0.7884], ["N", 0.4992, 0.4916, 0.6446], ["Nb", 0.8465, 0.5009, 0.9349], ["O", 0.4547, 0.187, 0.7488], ["O", 0.7475, 0.2789, 0.7362], ["O", 0.3635, 0.1869, 0.9593], ["Hf", 0.9906, 0.8378, 0.6515], ["N", 0.0875, 0.8259, 0.6871], ["O", 0.6855, 0.513, 0.9165], ["N", 0.0142, 0.1698, 0.8066], ["O", 0.7935, 0.4673, 0.6881], ["Nb", 0.1634, 0.9752, 0.7112], ["O", 0.8451, 0.3518, 0.9038], ["O", 0.6676, 0.3517, 0.9584], ["O", 0.3445, 0.1909, 0.6373], ["O", 0.5155, 0.0098, 0.636], ["N", 0.3224, 0.6656, 0.6391], ["O", 0.1824, 0.3072, 0.6406], ["Nb", 0.599, 0.3466, 0.8193], ["O", 0.8549, 0.185, 0.9637], ["Nb", 0.5366, 0.1948, 0.711], ["Hf", 0.8629, 0.4569, 0.7583], ["O", 0.149, 0.8265, 0.6331], ["N", 0.4151, 0.205, 0.8096], ["Nb", 0.3571, 0.0551, 0.7778], ["Hf", 0.7803, 0.1018, 0.7255], ["O", 0.2041, 0.4898, 0.9025], ["O", 0.717, 0.8999, 0.7452], ["Hf", 0.8958, 0.0016, 0.8787], ["Hf", 0.3945, 0.552, 0.7706], ["O", 0.1646, 0.0019, 0.7939], ["Nb", 0.1975, 0.3117, 0.8782], ["O", 0.5249, 0.6999, 0.9178], ["Hf", 0.6001, 0.9138, 0.9299], ["O", 0.9546, 0.1836, 0.7465], ["Nb", 0.1549, 0.4629, 0.7098], ["O", 0.4975, 0.8285, 0.6888], ["Hf", 0.3748, 0.8492, 0.721], ["O", 0.6744, 0.1568, 0.6889], ["O", 0.5405, 0.2284, 0.9015], ["O", 0.2477, 0.4244, 0.7412], ["Hf", 0.4622, 0.6538, 0.6638], ["O", 0.8353, 0.6568, 0.959], ["Nb", 0.7111, 0.7304, 0.8164], ["O", 0.5455, 0.7265, 0.7995], ["Hf", 0.4942, 0.321, 0.9316], ["O", 0.9605, 0.4901, 0.9625], ["O", 0.3215, 0.6447, 0.9613], ["Nb", 0.9679, 0.1417, 0.6639], ["O", 0.1529, 0.3277, 0.9582], ["O", 0.995, 0.616, 0.9113], ["O", 0.8354, 0.8317, 0.9036], ["Hf", 0.5737, 0.8955, 0.7746], ["O", 0.86, 0.6294, 0.744], ["O", 0.315, 0.3453, 0.8482], ["O", 0.099, 0.115, 0.8585], ["Nb", 0.8674, 0.184, 0.8204], ["Hf", 0.0379, 0.4925, 0.8857], ["Hf", 0.0839, 0.326, 0.7728], ["O", 0.6295, 0.8189, 0.6396], ["O", 0.9994, 0.0221, 0.9621], ["Hf", 0.2109, 0.1876, 0.818], ["N", 0.9924, 0.0104, 0.6387], ["O", 0.685, 0.6552, 0.6944], ["O", 0.561, 0.9869, 0.8953], ["O", 0.6976, 0.3839, 0.7869], ["Hf", 0.7483, 0.7297, 0.7361], ["N", 0.9337, 0.3636, 0.798], ["Nb", 0.3271, 0.3025, 0.6635], ["O", 0.6917, 0.36, 0.6388], ["Hf", 0.6406, 0.9908, 0.6612], ["N", 0.025, 0.6488, 0.7877], ["O", 0.4021, 0.7284, 0.7519], ["N", 0.0038, 0.514, 0.6404], ["O", 0.814, 0.1177, 0.8603], ["O", 0.9901, 0.9064, 0.7341], ["Hf", 0.8461, 0.3544, 0.6629], ["O", 0.7198, 0.0505, 0.7988], ["O", 0.8064, 0.0458, 0.9171], ["O", 0.3204, 0.4782, 0.6869], ["Hf", 0.3486, 0.5292, 0.934], ["O", 0.4957, 0.4995, 0.9579], ["Hf", 0.6732, 0.1835, 0.8838], ["O", 0.1922, 0.1515, 0.6902], ["O", 0.2123, 0.6566, 0.6992], ["O", 0.0571, 0.1706, 0.9055], ["N", 0.2319, 0.9076, 0.7463], ["O", 0.225, 0.545, 0.7949], ["Nb", 0.0727, 0.551, 0.8118], ["O", 0.5594, 0.0024, 0.7382], ["O", 0.0413, 0.4631, 0.743], ["N", 0.3803, 0.0284, 0.7007], ["Nb", 0.9812, 0.1561, 0.9434], ["O", 0.3492, 0.3639, 0.9089], ["N", 0.8136, 0.6596, 0.6397], ["Nb", 0.6847, 0.5256, 0.666], ["O", 0.4349, 0.9537, 0.7908], ["O", 0.5296, 0.9807, 0.9599], ["Hf", 0.0272, 0.8205, 0.7701], ["O", 0.0636, 0.3522, 0.86], ["O", 0.801, 0.863, 0.8454], ["Hf", 0.1659, 0.6809, 0.6571], ["O", 0.6915, 0.8294, 0.9604], ["N", 0.8329, 0.166, 0.6404], ["O", 0.6369, 0.5345, 0.8273], ["N", 0.0091, 0.3293, 0.6877], ["O", 0.5011, 0.3224, 0.6893], ["N", 0.8313, 0.7824, 0.7869], ["Hf", 0.7092, 0.6976, 0.9309], ["O", 0.0623, 0.5982, 0.8507], ["O", 0.6761, 0.2655, 0.8446], ["N", 0.8304, 0.0242, 0.6891]]}, "definitions": "The barrier for holes is the channel's valence edge less the insulator's, and that for electrons is the insulator's conduction edge less the channel's. By our own rule, the glass's valence edge passes over one filled level for every 20 anions, which in oxides usually puts it 0.2 to 0.7 eV under the highest, and with nitrogen can put it further. Its conduction edge passes over up to as many empty levels that are spread over fewer than ten atoms.", "run_times": ["r²SCAN and HSE06 on the channel's crystal (4 atoms): 11 s on 16 vCPUs (Intel Xeon).", "melt, quench and vibrations of the glass with PET-MAD, 6 runs (105 atoms): 1,153 to 2,369 s each on 4 vCPUs (AMD EPYC, Intel Xeon).", "r²SCAN relaxation of the glass in the DFT code, 6 runs (105 atoms): 283 to 1,343 s each on 16 vCPUs (AMD EPYC, Intel Xeon).", "levels of the glass in the DFT code, once with HSE06 and twice with dielectric-dependent PBE0, 6 runs (105 atoms): 607 to 931 s each on 16 vCPUs (Intel Xeon).", "melt and quench of the insulator on the channel with PET-MAD, 10 runs (281 atoms): 701 to 1,917 s each on 16 vCPUs (AMD EPYC, Intel Xeon).", "r²SCAN relaxation of the stack in the DFT code, 10 runs (371 atoms): 555 to 1,282 s each on 16 vCPUs (AMD EPYC, Intel Xeon)."]}